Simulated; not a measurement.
{"material": "amorphous Nb₇₈Ge₂₂", "nominal_atomic_percent": {"Ge": 22.0, "Nb": 78.0}, "how_its_cells_were_made": "The learned potential PET-MAD-S 1.6 cooled 6 melts of about 100 atoms (starting temperature 2100 to 2500 K) at 16 to 20 K/ps, with its pressure corrected to DFT's, to 45% of their starting temperature, and then to 300 K in a few ps. VASP, in r²SCAN at one k-point, without spin, then relaxed each glass's atoms and volume at 0 K. So fast a quench leaves more disorder than a real glass has, and the composition may really crystallise or unmix.", "cell": "Number 3 of 6. One cell's values scatter about the glass's.", "atoms_in_the_cell": {"Ge": 22, "Nb": 78}, "structure": {"method": "A learned potential's quench, relaxed in r²SCAN by VASP.", "cubic_cell_side_angstrom": 12.104, "positions_angstrom": {"Ge": [[6.65, 9.79, 2.18], [0.89, 7.72, 6.7], [9.61, 11.99, 7.57], [8.79, 7.33, 5.49], [3.13, 6.68, 9.92], [3.26, 10.37, 3.65], [4.63, 1.65, 9.52], [3.73, 4.06, 0.4], [2.21, 7.42, 1.25], [1.91, 3.33, 3.56], [0.43, 2.18, 8.46], [6.88, 9.93, 9.53], [6.86, 6.1, 10.46], [9.07, 2.16, 4.1], [9.19, 2.84, 0.02], [6.26, 4.08, 6.37], [10.88, 6.49, 10.83], [9.35, 4.36, 7.66], [1.63, 10.42, 9.23], [5.83, 8.15, 6.83], [0.29, 1.36, 4.31], [0.16, 0.16, 0.62]], "Nb": [[11.3, 3.8, 3.9], [10.29, 6.94, 7.92], [4.09, 3.72, 4.99], [11.06, 4.7, 0.73], [4.67, 6.58, 0.12], [2.5, 0.52, 2.18], [10.74, 2.53, 6.38], [0.63, 7.79, 9.58], [9.16, 10.97, 10.05], [4.56, 4.48, 10.07], [3.17, 8.61, 8.05], [7.28, 11.86, 5.67], [6.53, 8.56, 11.93], [7.07, 0.25, 8.57], [11.69, 9.93, 11.24], [2.79, 8.94, 11.23], [9.05, 4.7, 10.25], [8.22, 11.91, 2.75], [5.04, 10.58, 7.34], [8.3, 9.47, 7.21], [6.78, 3.51, 8.85], [8.7, 9.54, 3.99], [7.3, 1.91, 1.62], [1.72, 5.49, 8.08], [11.18, 9.78, 8.09], [7.06, 1.69, 10.83], [1.4, 2.86, 0.99], [1.41, 5.45, 11.53], [11.38, 5.79, 5.7], [11.01, 8.97, 5.43], [11.75, 7.84, 0.76], [1.2, 3.13, 6.13], [1.14, 8.21, 3.74], [6.83, 11.42, 0.07], [2.2, 5.6, 5.31], [8.64, 6.39, 0.43], [7.43, 7.29, 2.81], [0.69, 10.97, 4.02], [3.65, 8.09, 5.28], [4.51, 5.88, 7.48], [2.24, 2.91, 10.34], [9.06, 9.34, 0.89], [4.32, 2.62, 2.56], [0.2, 0.06, 6.71], [0.58, 5.72, 2.63], [11.65, 2.46, 11.15], [4.48, 8.13, 2.51], [5.36, 7.92, 9.45], [8.87, 8.04, 9.92], [10.23, 6.92, 3.09], [5.84, 9.81, 4.74], [10.08, 11.83, 4.96], [9.64, 0.14, 0.11], [9.55, 2.04, 9.27], [8.13, 2.11, 6.67], [10.65, 1.67, 2.06], [5.34, 0.03, 2.96], [4.3, 10.61, 0.85], [3.45, 3.26, 7.65], [2.63, 0.55, 8.0], [5.79, 6.3, 4.88], [1.6, 10.05, 1.41], [3.31, 5.5, 2.67], [8.77, 4.31, 2.38], [6.56, 4.08, 0.13], [11.63, 4.57, 9.12], [1.95, 10.17, 6.24], [10.93, 10.25, 2.34], [6.44, 2.29, 4.28], [3.06, 0.86, 5.09], [11.72, 0.04, 9.77], [4.56, 11.02, 10.06], [6.01, 4.96, 2.53], [5.31, 1.44, 6.83], [2.26, 0.14, 11.2], [7.41, 6.26, 7.74], [4.52, 1.41, 0.14], [8.61, 4.75, 5.07]]}}, "density": {"method": "The volume that VASP's r²SCAN gave after the learned potential's quench.", "known_error": "Against 31 measured amorphous metals it was 3% high on average, and its root-mean-square error in a change was 9%.", "g_per_cm3": 8.28}, "resistivity": {"method": "Calculated by the Kubo–Greenwood formula, in r²SCAN without spin, by our plane-wave PAW DFT code, at 500 eV on a shifted 3×3×3 mesh. The formula's delta function is broadened to a half-width of 0.1 eV at 1/e of its height. The conductivity is averaged over the axes. The structure is VASP's relaxed one, with no thermal motion, so the temperature enters only by the Fermi function. Spin–orbit coupling, localisation beyond the cell, and a real sample's impurities, voids and surfaces are left out.", "known_error": "It narrowly missed our bar on 93 measured amorphous metals with under 40% of Mn, Fe and Co. It was about 10% low on average, and the root-mean-square error of the logarithm was 26% (32% among films), against 53% for one constant. By a split made afterwards, the 71 that are based on transition metals give 21% against 28%, with 83% of clearly different pairs in the right order, where our bar is 85%. All ten that measure over 300 µΩ cm came out at 0.4 to 0.7 of that. Only one of the 93 held nitrogen, and none was a boride or phosphide of an early transition metal.", "cautions": ["Some of these results are doubtful; see the notes after them."], "at_300_k_microohm_cm": 165.0, "at_other_broadenings_microohm_cm": {"0.05 eV": 171.0, "0.2 eV": 152.0, "0.4 eV": 146.0}, "notes_on_the_results": {"cautions": ["In this cell, the program found no broadening at which the conductivity is level at 300 K.", "Among the checked alloys that were calculated at 100 to 200 µΩ cm, one constant did as well as this method (22%), so a small difference from another such alloy may not be real."]}}, "density_of_states": {"method": "Our sums over the same levels, in r²SCAN without spin, by our plane-wave PAW DFT code, each broadened by exp(−x²/s²) with s = 0.15 eV, and counting both spins.", "known_error": "It wasn't checked against measurements. A measured Sommerfeld coefficient is larger than the bare one, by the electrons' coupling to vibrations and spins.", "at_the_fermi_level_per_ev_and_atom": 0.71}, "run_times": ["r²SCAN ground state and Kubo–Greenwood sums in our DFT code (100 atoms): 269 s on 16 vCPUs (AMD EPYC)."]}